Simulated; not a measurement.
{"fragment": "OH", "formula": "HO", "covered_by": "Cl*, 8 in the cell, or 7.8 a nm²", "face": "Ir(111)", "about": "Part of a network of reactions for the thermal atomic layer deposition of Ir on itself. The slab was cut from the crystal at rev-vdW-DF2's lattice (a = 3.859 Å), and is 11.1 Å thick, with its lowest 67% of atoms held. In rev-vdW-DF2's tests of this slab with Cl, CO and an adatom, a finer k-mesh than the energies' moved an energy of adsorption by up to 0.02 eV (1.0%), a wider cell (where the site was the same) by 0.05 eV (2.3%), and more held layers by 0.06 eV (2.9%), where the percentages are of those energies' mean size.", "method": "Plane-wave PAW DFT in our DFT code. rev-vdW-DF2 made the structures and vibrations, from starts that learned potentials proposed, and r²SCAN+rVV10, optB88-vdW and RPBE are single points on those structures. optB88-vdW is close kin to rev-vdW-DF2, so their agreement shows little. RPBE has no dispersion, so it binds large fragments too weakly, to the slab and to each other. A star marks what is adsorbed. Energies are electronic, with no zero-point energy unless they say so. PET-MAD ran with D3 dispersion. The slab is Ir96, with its lowest 64 atoms held, in a cell of 1.03 nm² by 27.5 Å, with a dipole correction. Its k-mesh is 2×2 shifted for structures and 3×3 shifted for energies, which are extrapolated from a Gaussian smearing of 0.2 eV. Each energy had a search for lower electronic states. rev-vdW-DF2's also tested for a magnet, and the other methods have spin only where it found one. In a bond or a structure the slab's atoms are marked (s) and the layer's (l), and z is from the slab's highest atom under the layer alone. Atoms count as bonded within 1.22 times the sum of their covalent radii plus 0.1 Å, and hollows of different stacking aren't told apart. Wavenumbers are with the slab held still, so by the reduced mass the stretch of a bond to one of its atoms is too low, by up to about half where that atom is much the lighter. The layer is held still too, so the stretch of a heavy atom's bond to one of its light atoms can be several times too low. The layer's copies are spectators, and whatever the equation names is added to them. Every structure has that same count, which stay whole on the slab but are arranged anew, and its energy is taken against the layer alone, as its own search arranged it, which needn't be the lowest way. What is added can squeeze the spectators into the rest of a small cell, which can cost more than on a wide face at this coverage. Only a metal atom that is added, bare or in a complex, may bond to spectators, and not if one of its ligands is their like. Any other bond to one counts as another species, and so as another step. Whether such a layer would form, or last at a process's temperature, isn't tested here.", "the_layer_alone_in_rev-vdW-DF2": {"copies_by_their_bonds": {"Cl to 1 Ir": 4, "Cl to 3 Ir": 4}}, "known_errors": ["Against 9 binding energies of H, O and small molecules on Ru, Rh and Ir, derived from measurements, the mean absolute error was 0.33 eV (29% of the mean size) in rev-vdW-DF2, 0.49 (43%) in r²SCAN+rVV10, 0.33 (29%) in optB88-vdW and 0.29 (25%) in RPBE. In rev-vdW-DF2, all of them were too strong. RPBE's error is mostly that of NH₃ and two alkanes, which it binds too weakly or not at all. In rev-vdW-DF2, 7 differences between them of over 0.2 eV (0.61 on average) were 25% off, and 100% had the right sign. So rev-vdW-DF2 missed our pass mark (0.2 eV and 25%, with differences under 50% off and 85% right in sign). Trends between faces are barely tested. No measured case had a halogen, a precursor or a large ligand, or was on Mo or a compound.", "That check is of clean faces. Among spectators only two values were checked, water's binding among O on Ru and CO's barrier to burning among O on Rh (with 0.44 of a layer, against the measured 0.5), and the mean absolute error was 0.18 eV (20% of the mean size) in rev-vdW-DF2, 0.33 (37%) in r²SCAN+rVV10, 0.18 (21%) in optB88-vdW and 0.27 (30%) in RPBE. These are too few for a pass.", "A lower arrangement may exist. A fragment that is no step's reactant has seldom had such a start.", "Of 161 random states and tops on covered faces, a search twice as long from another seed found one lower by over 0.1 eV for 29 (18%), by 1.12 eV at most, and only a higher one for 25. It found one for 1 of the 2 that had none.", "In 14 random cases with no spin in the narrower cells, VASP's r²SCAN+rVV10 gave the saddles' heights over their two ends within 0.008 eV of this program's on average (1.0% of their mean size), and 0.04 eV at worst."], "search": "The learned potential PET-MAD relaxed 72 starts, and then 32 changes to the lowest. Some were set aside, as it bonded to a spectator (25 starts). Another learned potential relaxed the lowest again. DFT relaxed 5 of the proposed structures.", "reaction": "H2O(g) → OH* + 0.5 H2(g)", "its_energy_eV": {"covered": {"rev-vdW-DF2": 0.49, "r²SCAN+rVV10": 0.46, "optB88-vdW": 0.42, "RPBE": 1.02, "range": "0.60 eV, 100% of their mean size (0.07 eV without RPBE)", "signs": "agree"}, "clean": {"rev-vdW-DF2": 0.2, "r²SCAN+rVV10": 0.1, "optB88-vdW": 0.18, "RPBE": 0.67}}, "rise_from_the_clean_face_eV": {"rev-vdW-DF2": 0.29, "r²SCAN+rVV10": 0.36, "optB88-vdW": 0.24, "RPBE": 0.35, "range": "0.12 eV, 39% of their mean size (0.12 eV without RPBE)", "signs": "agree"}, "in_rev-vdW-DF2": {"bonded": "O to 1 Ir", "bonded_on_the_clean_face": "O to 2 Ir", "bonds_to_the_slab_Å": {"O1–Ir(s)": [1.93]}, "own_bonds_Å": {"O1–H2": 0.99}, "bader_charge_e": -0.33, "bader_charges_e": {"O1": -0.89, "H2": 0.56}, "work_function_eV": {"the_layer_alone": 6.01, "with_it": 5.97}, "wavenumbers_cm-1": "200 235 368 568 984 3311", "to_the_nearest_spectators_Å": ["H2–Cl(l) 2.12", "O1–Cl(l) 3.00", "O1–Cl(l) 3.01"], "structure_Å": "O1 0.00 0.00 1.97; H2 -0.92 -0.05 2.34; Ir(s) -0.05 -0.02 0.04; Cl(l) -3.03 -0.01 2.34; Cl(l) 1.46 2.59 2.29; Cl(l) 1.44 -2.62 2.30"}, "run_times": ["a search for a fragment's layers with the learned potential PET-MAD (112 atoms): 2,053 s on 16 vCPUs (AMD EPYC).", "anneals by molecular dynamics, and relaxations with a learned potential, and not DFT (104 atoms): 101 s on one shared H100.", "relaxations with a learned potential, and not DFT, 2 runs (104 to 106 atoms): 1 s each on one shared H100.", "rev-vdW-DF2 relaxation of a slab in our DFT code, 10 runs (104 to 106 atoms): 65 to 214 s each on 16 vCPUs (AMD EPYC, Intel Xeon).", "rev-vdW-DF2 single point on a slab in our DFT code, with a search for lower electronic states, 3 runs (104 to 106 atoms): 75 to 677 s each on 16 vCPUs (AMD EPYC).", "a search for a fragment's poses with the learned potential PET-MAD (98 atoms): 75 s on 16 vCPUs (AMD EPYC).", "a search for a fragment's poses among spectators with the learned potential PET-MAD (106 atoms): 340 s on 16 vCPUs (Intel Xeon).", "r²SCAN+rVV10 single point on a slab in our DFT code, with a search for lower electronic states, 2 runs (104 to 106 atoms): 242 to 628 s each on 16 vCPUs (AMD EPYC, Intel Xeon).", "optB88-vdW single point on a slab in our DFT code, with a search for lower electronic states, 2 runs (104 to 106 atoms): 56 to 90 s each on 16 vCPUs (AMD EPYC).", "RPBE single point on a slab in our DFT code, with a search for lower electronic states, 2 runs (104 to 106 atoms): 60 to 65 s each on 16 vCPUs (AMD EPYC).", "rev-vdW-DF2 force constants of an adsorbate by finite differences in our DFT code (106 atoms): 483 s on 16 vCPUs (AMD EPYC)."]}